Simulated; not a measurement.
{"material": "amorphous Al₂SiO₅", "defect": "interstitial N", "method": "These results are calculated by density functional theory, in the hybrid HSE06 unless a key names another functional. The film is modelled by 6 periodic cells, with no surface, which were chosen from 8 for a low energy, a wide gap and few dangling bonds. First the learned potential PET-MAD-S 1.6 quenched them from the melt at about 70 K/ps, with springs to keep hot anions from pairing. r²SCAN then aged each by keeping whichever of over 100 local disturbances lowered it, and r²SCAN+rVV10 relaxed it to zero stress. Plain r²SCAN then relaxed its atoms once more. Each site is a random hollow of a cell. The film only relaxes about the defect, and isn't melted or annealed with it, so an impurity that was there during growth may be bonded otherwise. The search can move the defect by a bond or more, and to another place at each charge. Our plane-wave PAW DFT code relaxed each charge at fixed volume and spin, first in r²SCAN (500 eV) from distorted starts and from the neighbouring charges' structures, and then in HSE06 (450 eV) from the best of those, at the k-point (¼, ¼, ¼), with Γ too for the band edges. Spin–orbit coupling and zero-point motion are left out. Charged cells have Kumagai and Oba's correction, and vertical levels that of Gake et al., both in our own code, with the film's dielectric constants from perturbation theory in r²SCAN, at Γ in one to three of its cells.", "known_error": "In our tests, mostly on vacancies, H and main-group guests in oxides and nitrides, a site's thermodynamic level in HSE06 moved by 0.05 eV in VASP at the same structures (root mean square), by 0.2 in a cell four times as large, and by 0.2 with 60% more starts, which moved a mean of six sites by 0.1. Most hardly moved, and a few by 1 eV or more. Those starts moved HSE06's vertical levels by 0.4 eV, and formation energies in both HSE06 and r²SCAN by 0.2, apart from two sites in Si₃N₄. Where we compared them, HSE06's gaps of such cells lay from about 1.5 eV under measured ones (SiO₂ and AlN) to about 1 over (Nb₂O₅), so whether a level near an edge is in a real film's gap isn't settled.", "check_against_measurements": "In HSE06, eleven vertical levels in amorphous oxides were 0.9 eV from measured absorption, photoemission and detrapping energies (root mean square), which misses our bar of 0.6, though an absorption also has the attraction that these leave out. The error in a change was 1.2 eV, against 2.1 for predicting none. HSE06's thermodynamic levels in two silicate glasses failed against redox potentials in melts: under 80% of pairs were in order, and changes were worse than predicting none. A melt compensates each charge and these cells don't, and the errors follow the defect's charge, by about 1 eV for each unit.", "warnings": ["Some of these results are doubtful; see the notes after them."], "definitions": "A level is the Fermi level at which two relaxed charges are equal in energy, whatever barrier lies between them. A vertical level keeps the atoms of its first charge, and has no attraction between electron and hole. Each method's edges are its own highest filled and lowest empty levels of the same cell with nothing added. They can be tail states, and they and the film's own traps can lie on the miscoordinated atoms that a fast quench leaves. U is the level at which a charge gains an electron less that at which it loses one. It is given only at sites where every carrier is on or beside the defect, so its mean needn't be the difference of the mean levels. A carrier counts as spread if under about half of it lies in a sphere of 15 atoms' volume. So small a cell can't hold a shallow, hydrogen-like state. A state with no unpaired electron is spin-restricted. Each method has its own state of each charge, which is the lowest that it found, except that one with a spread carrier has to be 0.7 eV lower to count, and one with a carrier trapped elsewhere 0.5 eV. Charges that weren't tried can be lower, as the film itself can trap further carriers. A bond is any contact within 0.45 Å of the covalent radii's sum that no third atom bridges at over 80°. Formation energies have the Fermi level at the method's own valence edge, and exchange atoms with N₂ molecules. They leave out what the glass itself gained, where undoing the defect shows a gain. An atom's spin or share is that in its Voronoi cell.", "charges_tried": ["+1", "0", "−1", "−2"], "charges_left_out_as_too_large_for_the_cell": ["−3"], "site": "4 of 6", "place_angstrom": [2.47, 8.2, 2.41], "the_host_cells_atoms_by_number_of_bonds_in_r2scan": {"Al": {"4": 18, "5": 10}, "O": {"2": 32, "3": 38}, "Si": {"4": 14}}, "structure_before_relaxing_made_from_the_r2scan_host": {"lattice_angstrom": [[10.926, -0.213, -0.21], [-0.213, 11.129, -0.059], [-0.21, -0.06, 11.373]], "positions_angstrom": {"Al1": [10.0, 1.47, 10.23], "Al2": [3.69, 10.87, 7.32], "Al3": [9.95, 1.62, 2.02], "Al4": [9.82, 5.96, 1.42], "Al5": [5.88, 5.99, 9.34], "Al6": [1.77, 3.12, 2.97], "Al7": [2.98, 7.51, 5.76], "Al8": [1.18, 3.18, 8.48], "Al9": [6.6, 6.09, 1.2], "Al10": [0.77, 9.32, 4.86], "Al11": [3.62, 2.87, 5.67], "Al12": [2.98, 0.71, 4.6], "Al13": [1.22, 1.07, 0.78], "Al14": [10.4, 7.32, 9.22], "Al15": [5.35, 3.77, 0.96], "Al16": [4.93, 5.33, 3.99], "Al17": [-0.33, 4.64, 10.4], "Al18": [6.81, 1.08, 1.18], "Al19": [8.68, 5.69, 7.91], "Al20": [7.74, 8.17, 2.34], "Al21": [1.74, 6.27, 3.67], "Al22": [2.37, 0.58, 9.77], "Al23": [8.44, 3.48, 0.31], "Al24": [7.26, 8.4, 8.08], "Al25": [7.61, 3.24, 8.7], "Al26": [5.52, 8.25, 11.41], "Al27": [3.51, 3.66, 9.93], "Al28": [5.66, 2.2, 3.63], "O29": [5.34, 9.38, 4.23], "O30": [8.39, 2.62, 10.13], "O31": [2.82, 9.08, 6.75], "O32": [9.15, 1.38, 6.06], "O33": [2.52, 2.31, 9.28], "O34": [1.54, 7.72, 4.74], "O35": [0.38, 2.98, 6.96], "O36": [2.25, 2.08, 1.72], "O37": [2.45, 2.41, 4.42], "O38": [8.39, 6.2, 6.28], "O39": [10.24, 5.56, 8.85], "O40": [7.21, 1.9, 4.26], "O41": [5.42, 5.12, 2.27], "O42": [2.62, 6.77, 0.73], "O43": [5.22, 10.34, 6.67], "O44": [9.47, 3.7, 5.05], "O45": [3.12, 6.6, 7.2], "O46": [8.81, 3.63, 7.47], "O47": [6.91, 8.36, 6.22], "O48": [1.99, 10.75, 8.23], "O49": [2.98, 0.13, 0.08], "O50": [5.92, 7.44, 8.49], "O51": [1.88, 10.49, 4.3], "O52": [1.28, 4.69, 0.01], "O53": [6.09, 6.08, 5.01], "O54": [2.08, 4.69, 8.91], "O55": [3.59, 1.15, 6.25], "O56": [0.25, 9.55, 6.5], "O57": [8.29, 6.78, 1.36], "O58": [5.67, 6.51, 10.99], "O59": [0.54, 6.9, 2.2], "O60": [9.47, 4.91, 2.76], "O61": [1.68, 9.13, 0.89], "O62": [0.85, 8.37, 8.78], "O63": [3.99, 8.98, 11.11], "O64": [0.04, 0.26, 2.01], "O65": [6.2, 10.88, 2.12], "O66": [6.89, 9.19, 10.92], "O67": [9.0, 0.02, 10.45], "O68": [-0.01, 2.99, 3.23], "O69": [3.73, 9.89, 2.17], "O70": [4.34, 0.44, 9.05], "O71": [3.47, 6.31, 4.38], "O72": [5.65, 2.29, 1.85], "O73": [9.34, 0.54, 3.49], "O74": [4.63, 0.71, 3.82], "O75": [8.29, 2.04, 1.42], "O76": [6.45, 0.58, 10.73], "O77": [9.64, 4.75, 0.12], "O78": [10.66, 2.08, 0.48], "O79": [7.29, 4.99, 8.88], "O80": [7.94, 7.64, 3.97], "O81": [6.95, 4.37, 0.49], "O82": [-0.22, 7.35, 11.19], "O83": [8.76, 7.52, 8.55], "O84": [-0.18, 3.1, 9.56], "O85": [0.68, 0.74, 10.4], "O86": [4.88, 2.62, 10.56], "O87": [8.56, 9.61, 1.85], "O88": [3.31, 4.0, 6.83], "O89": [7.45, 10.6, 5.13], "O90": [3.81, 4.4, 0.23], "O91": [4.84, 3.52, 4.49], "O92": [6.32, 2.11, 8.43], "O93": [10.36, 9.16, 3.6], "O94": [4.47, 4.92, 8.95], "O95": [2.35, 4.79, 2.47], "O96": [0.8, 5.05, 4.48], "O97": [7.27, 10.08, 8.53], "O98": [6.11, 7.85, 1.74], "Si99": [10.36, 4.15, 3.81], "Si100": [7.41, 10.44, 10.08], "Si101": [6.18, 9.73, 5.6], "Si102": [4.96, 10.42, 3.03], "Si103": [5.49, 1.43, 9.61], "Si104": [7.39, 6.96, 5.29], "Si105": [1.37, 9.35, 7.61], "Si106": [8.31, 0.87, 4.78], "Si107": [9.75, 2.86, 6.38], "Si108": [3.23, 5.19, 7.86], "Si109": [9.76, 10.24, 2.66], "Si110": [2.5, 5.15, 0.87], "Si111": [3.16, 9.81, 0.66], "Si112": [1.21, 7.61, 0.85], "N113": [2.47, 8.2, 2.41]}}, "gap_in_hse06_ev": 5.76, "gap_in_r2scan_ev": 4.61, "levels": [{"charges": "+1/0", "above_valence_edge_in_hse06_ev": 1.6, "below_conduction_edge_in_hse06_ev": 4.16, "above_valence_edge_in_r2scan_ev": 0.74}, {"charges": "0/−1", "above_valence_edge_in_hse06_ev": 3.1, "below_conduction_edge_in_hse06_ev": 2.66, "above_valence_edge_in_r2scan_ev": 2.19}, {"charges": "−1/−2", "above_valence_edge_in_hse06_ev": 2.57, "below_conduction_edge_in_hse06_ev": 3.18, "above_valence_edge_in_r2scan_ev": 1.48}, {"charges": "0/−2", "above_valence_edge_in_hse06_ev": 2.83, "below_conduction_edge_in_hse06_ev": 2.92, "above_valence_edge_in_r2scan_ev": 1.84}], "vertical_levels": [{"from_charge": "0", "to_charge": "+1", "above_valence_edge_in_hse06_ev": -0.44, "below_conduction_edge_in_hse06_ev": 6.19, "notes_on_hse06": ["Here it lies within the valence band."]}, {"from_charge": "0", "to_charge": "−1", "above_valence_edge_in_hse06_ev": 5.43, "below_conduction_edge_in_hse06_ev": 0.33}, {"from_charge": "−1", "to_charge": "0", "above_valence_edge_in_hse06_ev": 0.85, "below_conduction_edge_in_hse06_ev": 4.91}], "u_by_charge_in_hse06_ev": {"0": 1.5, "−1": -0.52}, "states_in_hse06": [{"charge": "+1", "unpaired_electrons": 0, "carriers": "on or beside the defect", "lowest_of_the_charges_tried_at_fermi_levels": "below 1.60 eV", "formation_energy_in_hse06_ev": 1.54, "formation_energy_in_r2scan_ev": 2.35, "correction_included_in_hse06_ev": 0.32, "bonds_of_the_added_N": "O at 1.48, O at 1.48, Al at 2.19 Å", "new_bonds_between_anions": ["O34–N113 at 1.48 Å", "O71–N113 at 1.48 Å"], "unpaired_electrons_tried_in_either_method": [0, 2], "starts": {"HSE06": 1, "r²SCAN": 20}, "largest_force_ev_per_angstrom": 0.029, "relaxed_positions_of_atoms_that_moved_over_0.15_angstrom": {"Al2": [3.47, 10.84, 7.23], "Al5": [5.78, 6.01, 9.21], "Al7": [4.09, 7.96, 6.98], "Al9": [6.68, 6.09, 1.05], "Al10": [1.22, 9.23, 5.16], "Al11": [3.74, 2.96, 5.67], "Al12": [3.27, 0.71, 4.76], "Al14": [10.21, 7.37, 9.47], "Al16": [5.12, 5.33, 3.92], "Al18": [6.76, 1.12, 1.03], "Al20": [7.88, 8.07, 2.35], "O29": [5.68, 9.41, 3.99], "O31": [2.98, 9.1, 7.77], "O34": [2.15, 7.78, 4.59], "O37": [2.58, 2.31, 4.44], "O43": [4.92, 9.7, 6.51], "O45": [3.08, 6.65, 7.48], "O47": [7.06, 8.36, 6.12], "O48": [1.64, 10.95, 8.16], "O50": [5.64, 7.4, 8.09], "O51": [2.47, 10.43, 5.42], "O53": [6.23, 6.09, 4.96], "O55": [3.97, 1.31, 6.3], "O56": [0.53, 8.94, 6.69], "O58": [5.77, 6.64, 10.84], "O59": [0.64, 6.9, 2.35], "O62": [0.61, 8.62, 9.26], "O65": [6.2, 10.86, 1.88], "O67": [8.95, 0.03, 10.21], "O70": [4.28, 0.4, 8.92], "O71": [3.59, 6.21, 4.33], "O74": [4.79, 0.68, 3.81], "O80": [8.2, 7.54, 3.96], "O82": [-0.31, 7.26, 11.45], "O83": [8.57, 7.49, 8.69], "O87": [8.9, 9.42, 2.1], "O88": [3.23, 4.12, 6.74], "O89": [7.26, 10.83, 5.44], "O93": [10.98, 9.54, 3.83], "O97": [7.04, 10.01, 8.46], "Si102": [5.06, 10.43, 2.91], "Si103": [5.41, 1.4, 9.49], "Si104": [7.56, 6.92, 5.26], "Si105": [1.33, 9.31, 8.01], "Si109": [9.98, 10.27, 2.86], "N113": [3.59, 7.59, 4.88]}}, {"charge": "0", "unpaired_electrons": 1, "carriers": "on or beside the defect", "lowest_of_the_charges_tried_at_fermi_levels": "above 1.60 eV and below 2.83 eV", "formation_energy_in_hse06_ev": 3.14, "formation_energy_in_r2scan_ev": 3.09, "bonds_of_the_added_N": "O at 1.33, Al at 1.91, Al at 1.96 Å", "new_bonds_between_anions": ["O71–N113 at 1.33 Å"], "atoms_with_most_spin": [{"atom": "N113", "spin": 0.63}, {"atom": "O71", "spin": 0.31, "from_the_added_atom_angstrom": 1.3, "bonds": "N at 1.33, Al at 1.77 Å"}], "unpaired_electrons_tried_in_either_method": [1, 3], "starts": {"HSE06": 1, "r²SCAN": 31}, "largest_force_ev_per_angstrom": 0.02, "relaxed_positions_of_atoms_that_moved_over_0.15_angstrom": {"Al7": [2.83, 7.77, 6.14], "Al14": [10.31, 7.37, 9.35], "Al16": [5.16, 5.21, 3.89], "O29": [5.49, 9.42, 4.12], "O31": [2.69, 9.25, 7.08], "O34": [1.51, 7.72, 4.95], "O41": [5.54, 5.06, 2.18], "O43": [5.06, 10.22, 6.57], "O45": [2.85, 6.69, 7.45], "O48": [1.79, 11.02, 8.26], "O51": [1.96, 10.46, 4.55], "O53": [6.36, 5.86, 4.9], "O56": [0.14, 9.6, 6.6], "O62": [0.65, 8.63, 8.99], "O71": [4.08, 7.23, 5.01], "O82": [-0.27, 7.3, 11.34], "O88": [3.42, 4.23, 6.66], "O89": [7.44, 10.63, 5.31], "Si105": [1.17, 9.57, 7.8], "N113": [3.62, 6.32, 4.15]}}, {"charge": "−1", "unpaired_electrons": 0, "carriers": "on or beside the defect", "formation_energy_in_hse06_ev": 6.23, "formation_energy_in_r2scan_ev": 5.28, "correction_included_in_hse06_ev": 0.17, "bonds_of_the_added_N": "O at 1.44, Si at 1.73, Al at 1.86 Å", "new_bonds_between_anions": ["O64–N113 at 1.44 Å"], "unpaired_electrons_tried_in_either_method": [0, 2], "starts": {"HSE06": 1, "r²SCAN": 32}, "largest_force_ev_per_angstrom": 0.022, "relaxed_positions_of_atoms_that_moved_over_0.15_angstrom": {"Al1": [10.15, 1.5, 10.29], "Al2": [3.86, 11.14, 7.34], "Al3": [9.91, 1.39, 2.06], "Al4": [9.75, 6.03, 1.57], "Al6": [1.66, 2.96, 2.91], "Al7": [2.76, 7.34, 5.77], "Al8": [1.26, 3.12, 8.7], "Al10": [0.74, 9.28, 5.06], "Al11": [3.48, 2.78, 5.59], "Al12": [2.6, 0.65, 3.72], "Al13": [1.33, 0.63, 0.68], "Al14": [10.32, 7.56, 9.23], "Al17": [-0.2, 4.9, 10.53], "Al20": [7.5, 7.95, 2.48], "Al21": [1.89, 6.49, 3.41], "Al22": [2.54, 0.57, 9.72], "Al25": [7.79, 3.3, 8.76], "Al26": [5.71, 8.25, 11.32], "Al27": [3.64, 3.75, 9.87], "Al28": [5.46, 2.16, 3.58], "O30": [8.56, 2.69, 10.2], "O31": [2.47, 8.89, 6.53], "O32": [9.05, 1.68, 5.98], "O33": [2.69, 2.32, 9.37], "O34": [1.32, 7.57, 4.71], "O35": [0.4, 2.68, 7.29], "O36": [1.99, 1.3, 2.21], "O37": [2.28, 2.27, 4.43], "O38": [8.27, 6.09, 6.35], "O39": [10.24, 5.75, 8.99], "O40": [7.02, 1.92, 4.24], "O42": [2.8, 6.39, 1.93], "O43": [5.03, 10.07, 6.67], "O44": [10.18, 3.97, 5.27], "O46": [9.0, 3.73, 7.56], "O48": [2.26, 10.71, 8.18], "O49": [3.0, -0.05, 0.01], "O51": [1.77, 10.38, 4.28], "O52": [1.44, 5.44, -0.06], "O53": [5.92, 5.92, 5.17], "O55": [3.95, 1.37, 6.4], "O56": [0.16, 9.82, 6.64], "O57": [8.17, 6.7, 1.41], "O58": [5.79, 6.52, 10.88], "O59": [0.17, 7.37, 2.09], "O60": [9.48, 4.98, 2.94], "O61": [1.95, 8.62, 0.43], "O63": [4.21, 9.0, 10.96], "O64": [-0.41, -0.19, 2.26], "O65": [6.05, 10.91, 1.97], "O66": [7.08, 9.25, 10.95], "O67": [9.1, 0.08, 10.26], "O68": [-0.17, 2.85, 3.23], "O69": [3.67, 9.74, 2.07], "O70": [4.49, 0.52, 9.11], "O73": [9.16, 0.51, 3.65], "O74": [4.44, 0.65, 3.64], "O77": [9.77, 4.74, 0.31], "O78": [10.84, 1.66, 0.61], "O80": [7.79, 7.28, 4.0], "O82": [-0.75, 7.98, 11.14], "O83": [8.75, 7.63, 8.4], "O84": [0.02, 3.27, 9.9], "O85": [0.83, 0.79, 10.25], "O87": [8.14, 9.49, 2.37], "O88": [3.1, 4.08, 6.58], "O89": [7.3, 10.75, 5.39], "O90": [3.98, 4.72, 0.02], "O91": [4.64, 3.49, 4.36], "O92": [6.5, 2.18, 8.49], "O93": [10.09, 9.08, 4.11], "O94": [4.6, 4.84, 8.72], "O95": [2.59, 3.77, 1.74], "O96": [1.14, 4.86, 3.67], "O98": [5.98, 7.77, 1.66], "Si99": [10.54, 4.14, 3.73], "Si102": [4.88, 10.39, 2.9], "Si103": [5.63, 1.52, 9.65], "Si104": [7.23, 6.79, 5.38], "Si106": [8.12, 0.98, 4.88], "Si107": [9.93, 2.94, 6.48], "Si109": [9.36, 10.05, 3.16], "Si110": [2.63, 5.17, 0.94], "Si111": [3.23, 9.57, 0.5], "Si112": [0.41, 8.56, 0.95], "N113": [0.31, 10.24, 1.34]}}, {"charge": "−2", "unpaired_electrons": 1, "carriers": "on or beside the defect", "lowest_of_the_charges_tried_at_fermi_levels": "above 2.83 eV", "formation_energy_in_hse06_ev": 8.81, "formation_energy_in_r2scan_ev": 6.76, "correction_included_in_hse06_ev": 0.58, "bonds_of_the_added_N": "Si at 1.72, Si at 1.78, Al at 1.93 Å", "atoms_with_most_spin": [{"atom": "N113", "spin": 0.82}], "other_minima": [{"uncorrected_energy_over_this_in_hse06_ev": 0.34, "unpaired_electrons": 1}], "unpaired_electrons_tried_in_either_method": [1], "starts": {"HSE06": 2, "r²SCAN": 30}, "largest_force_ev_per_angstrom": 0.028, "relaxed_positions_of_atoms_that_moved_over_0.15_angstrom": {"Al1": [10.03, 1.65, 10.54], "Al3": [9.56, 1.66, 2.17], "Al4": [9.79, 5.87, 1.56], "Al6": [1.56, 2.55, 2.91], "Al7": [2.86, 7.52, 5.92], "Al8": [1.18, 3.12, 8.71], "Al11": [3.5, 2.78, 5.64], "Al12": [2.83, 0.61, 4.22], "Al13": [1.28, 0.2, 1.05], "Al14": [10.26, 7.45, 9.2], "Al17": [-0.23, 4.91, 10.51], "Al18": [6.57, 1.11, 1.04], "Al21": [1.94, 6.4, 3.62], "Al22": [2.26, 0.54, 9.92], "Al26": [5.86, 8.26, 11.34], "Al28": [5.47, 2.19, 3.6], "O29": [5.49, 9.39, 4.09], "O31": [2.7, 9.06, 6.95], "O32": [9.03, 1.6, 6.06], "O33": [2.52, 2.25, 9.48], "O34": [1.43, 7.65, 4.83], "O35": [0.37, 2.75, 7.26], "O36": [2.07, 0.91, 2.47], "O37": [2.31, 2.31, 4.46], "O40": [6.9, 2.01, 4.48], "O42": [2.86, 6.0, 2.17], "O43": [5.04, 10.13, 6.6], "O44": [9.98, 3.96, 5.28], "O45": [2.97, 6.55, 7.32], "O46": [8.9, 3.73, 7.55], "O48": [1.83, 10.87, 8.29], "O49": [2.85, -0.37, 0.04], "O51": [2.16, 10.19, 4.56], "O52": [1.41, 5.46, -0.01], "O57": [8.27, 6.67, 1.58], "O58": [5.86, 6.52, 10.97], "O59": [0.39, 6.98, 2.14], "O60": [9.53, 4.73, 2.83], "O61": [2.31, 8.13, 0.44], "O62": [0.71, 8.53, 8.87], "O63": [4.38, 9.03, 10.96], "O64": [-0.4, 0.49, 1.86], "O65": [6.02, 10.82, 1.86], "O66": [7.2, 9.19, 10.8], "O67": [9.09, 0.15, 10.31], "O68": [-0.11, 2.77, 3.42], "O69": [3.71, 9.61, 2.09], "O71": [3.54, 6.42, 4.61], "O72": [5.41, 2.29, 1.82], "O73": [8.96, 0.74, 3.54], "O74": [4.56, 0.6, 3.66], "O75": [7.96, 2.04, 1.42], "O77": [9.6, 4.94, 0.08], "O78": [10.16, 2.55, 0.72], "O82": [-0.54, 7.68, 11.14], "O84": [-0.05, 3.26, 9.9], "O85": [0.71, 0.88, 10.84], "O87": [8.57, 9.45, 1.85], "O89": [7.34, 10.75, 5.37], "O91": [4.63, 3.54, 4.4], "O93": [10.42, 9.49, 3.67], "O95": [2.11, 3.52, 1.66], "O96": [1.11, 4.94, 4.05], "Si99": [10.58, 4.07, 3.82], "Si100": [7.52, 10.52, 9.98], "Si102": [4.92, 10.33, 2.89], "Si105": [1.25, 9.45, 7.69], "Si106": [8.12, 1.01, 4.85], "Si109": [10.0, 9.94, 2.23], "Si110": [2.49, 4.94, 1.04], "Si111": [3.36, 9.37, 0.51], "Si112": [0.77, 7.97, 0.89], "N113": [0.42, 9.56, 1.44]}}], "notes_on_the_results": {"warnings": ["HSE06 often shares a hole between two O in silica, as at five of our six sites of Al there, where spin resonance finds it on one."]}}